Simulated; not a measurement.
{"formula": "Er2MgSe4", "space_group": "Fd-3m", "property": "effective masses", "method": {"name": "r²SCAN+rVV10 without spin–orbit coupling or phonons, as the bare bands' conductivity masses, averaged over each edge's carriers at 300 K", "program": "Our DFT code and BoltzTraP2 26.3.1", "known_error": "We have no test with 4f electrons in the core, and in our tests against HSE06 with spin–orbit coupling, r²SCAN's mean masses were 8% off for the electrons of 12 semiconductors and 13% off for the holes of nine, which were mostly too light."}, "notes": ["The distance to the next band is the least at one k-point, among the states within 0.1 eV of the edge.", "Real 4f levels, which are left out, can lie within the gap, and then take the place of a band edge.", "Spin–orbit coupling splits a degenerate valence top, and in our tests on nine cubic crystals made the holes' density-of-states mass 1.8 times lighter.", "The remaining notes are on the crystal's structure and ground state.", "Er is calculated as trivalent, with its 4f electrons held in the core, so their moment and levels are left out. Its PAW file is pslibrary's, regenerated with an added f projector that was set by agreement with VASP.", "The gap in r²SCAN+rVV10 is typically 20 to 30% too narrow, by our tests."], "caution": "The crystal's structure or ground state is in some doubt; see the notes after the results.", "values": {"electron_mass_mₑ": 0.4, "electron_density_of_states_mass_mₑ": 0.38, "effective_density_of_conduction_states_at_300_K_per_cm3": 5.9e+18, "conduction_bottom_at": "Γ", "distance_to_the_next_conduction_band_eV": 0.51, "hole_mass_mₑ": 0.95, "hole_density_of_states_mass_mₑ": 2.2, "effective_density_of_valence_states_at_300_K_per_cm3": 8.2e+19, "valence_top_at": "Γ", "distance_to_the_next_valence_band_eV": 0.0}, "structure": {"origin_choice": 2, "cell": {"a": 11.488}, "sites": [["Er", "16c", 0, 0, 0], ["Mg", "8b", 0.375, 0.375, 0.375], ["Se", "32e", 0.2452, 0.2452, 0.2452]], "relaxed_in": "r²SCAN+rVV10", "starting_structure": "a calculated one from the Materials Project"}, "ground_state": {"method": "r²SCAN+rVV10", "program": "our DFT code", "energy_above_hull_meV_per_atom": 4, "magnetic_order_without_4f_moments": "none"}, "notes_on_the_results": {"notes": ["Three bands meet at the valence top.", "The remaining notes are on the crystal's structure and ground state.", "Learned potentials relaxed some other structures of this formula and put them higher, and DFT didn't calculate them, so one may still be lower."]}, "run_times": {"this_property": ["Our DFT code, r²SCAN+rVV10 single point with band energies (14 atoms, 3×3×3 k-mesh, bands at 10 k-points): 11 s on 4 vCPUs (AMD EPYC).", "Our DFT code, r²SCAN+rVV10 single point with band energies, 5 runs (14 atoms, 3×3×3 k-mesh): from 10 s (bands at 67 k-points) to 23 s (bands at 320 k-points) on 16 vCPUs (AMD EPYC), summing to 84 s.", "BoltzTraP2, band interpolation and Boltzmann transport (14 atoms, 4 bands, 185 irreducible k-points): 4 s on 4 vCPUs (AMD EPYC).", "Together these used 23 vCPU-minutes."]}}